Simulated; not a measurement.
{"formula": "MnGeP2", "space_group": "I-42d", "property": "a magnetic insulator's quasiparticle gap, and each spin's band edges", "method": {"name": "spin-polarised G₀W₀, starting from the crystal as relaxed in r²SCAN", "program": "VASP 6.6.1; our DFT code", "settings": {"start": "r²SCAN+U"}, "as_run": ["The shifts are those of like states in self-consistent r²SCAN+U, at the edges' k-points and others near them in energy. That run has a U of 4 eV, starts from the collinear filling of the d orbitals, and tries no other."], "by_quantity": ["band gap, least direct gap: G₀W₀ from r²SCAN+U", "band gap: G₀W₀ from r²SCAN+U with spin–orbit coupling"], "spin_orbit_shift_from": {"band gap": "r²SCAN+U"}, "in_general": "One step of many-body perturbation theory corrects each spin's band edges, in the ground state's magnetic order. Multiplets and phonons are left out, as is spin–orbit coupling unless named. Against 15 magnets' measured, mostly optical gaps, G₀W₀ from r²SCAN missed by 0.35 eV on average. From HSE06 it was near for Mn²⁺, and otherwise 0.8–1.8 eV too wide. In one more, nearly gapless in r²SCAN, both were far too narrow. VASP calculates every self-energy. Our own scripts extrapolate its results in mesh and basis, carry the basis's effect from state to state by a fit, interpolate between k-points, and add spin–orbit shifts from r²SCAN+U, or else PBEsol+U.", "caveats": ["In tests on several magnets, a second GW code with other pseudopotentials gave gaps up to 0.6 eV wider or narrower, which the stated numerical error doesn't cover."]}, "caution": "Some of these results are doubtful; see the notes after them.", "structure": {"cell": {"a": 5.578, "c": 10.585}, "sites": [["Mn", "4a", 0, 0, 0], ["Ge", "4b", 0, 0, 0.5], ["P", "8d", 0.2631, 0.25, 0.125]], "relaxed_in": "r²SCAN", "starting_structure": "a calculated one from the Alexandria database"}, "values": {"band_gap_by_G₀W₀_from_r²SCAN+U_in_eV": 1.95, "least_direct_gap_within_one_spin_by_G₀W₀_from_r²SCAN+U_in_eV": 2.4, "splitting_of_the_conduction_edge_between_the_spins_by_G₀W₀_from_r²SCAN+U_in_eV": 0, "splitting_of_the_valence_edge_between_the_spins_by_G₀W₀_from_r²SCAN+U_in_eV": 0, "edges_in_opposite_spins_by_G₀W₀_from_r²SCAN+U": false, "band_gap_of_the_r²SCAN+U_run_from_which_G₀W₀_starts_in_eV": 1.42, "margin_from_the_conduction_edge_up_to_the_lowest_empty_d_level_by_G₀W₀_from_r²SCAN+U_in_eV": 1.45, "band_gap_by_G₀W₀_from_r²SCAN+U_with_spin–orbit_coupling_in_eV": 1.93, "splitting_of_the_conduction_edge_between_the_spins_by_G₀W₀_from_r²SCAN+U_with_spin–orbit_coupling_in_eV": 0, "margin_from_the_conduction_edge_up_to_the_lowest_empty_d_level_by_G₀W₀_from_r²SCAN+U_with_spin–orbit_coupling_in_eV": 1.44}, "notes_on_the_results": {"notes": ["G₀W₀ from r²SCAN+U, by VASP, on its structure and magnetic order from r²SCAN, with the screening's full dependence on frequency and without spin–orbit coupling or phonons. The start has a U of 3.5 eV on Mn, on which the result depends. G₀W₀'s self-energy takes that term's place.", "Band gap by G₀W₀: 1.95 eV, indirect, from Γ to the zone-boundary point k = (0, 0, 1). The least direct gap is 2.40 eV, at a point near k = (0.19, 0.05, 1). Here k is in the reciprocal axes of the conventional cell.", "By their charge within the atoms' spheres, the states at the top are 38% P p and 17% Mn d, and those at the bottom 17% Mn d, 14% P p and 11% Ge s. At the bottom, most of the charge lies between the spheres. At the k-points that were calculated, the lowest empty level with 35% or more of its charge in d orbitals lies 1.45 eV above the bottom. It has 38% in them, with most on Mn. In r²SCAN+U that margin is 1.56 eV. The bands are mixed, so counting d levels from another share moves G₀W₀'s margin, to 2.00 eV from 50%. In these runs r²SCAN+U's own gap is 1.42 eV. The electrons' permittivity ε∞, in the RPA on r²SCAN+U's orbitals, is 9.6 on the finest mesh, and 10.5 on the one before. The quasiparticles' weights Z are 0.75 at the top and 0.76 at the bottom.", "Convergence: meshes of 4, 16 and 27 k-points, with the screening and the empty bands cut off at 100 eV, put the two edge states 1.89 eV apart. Extrapolating the mesh changes that by +0.02 eV, and extrapolating the basis by +0.04 eV. These steps are numerical, and only their sum is G₀W₀'s gap. The basis's effect was found on a coarse mesh, with cutoffs of up to 350 eV, and carried to these states by a fit on their orbitals. The gap's numerical error is about ±0.07 eV, mostly from the k-mesh.", "With spin–orbit coupling and the spins along c, the gap is 1.93 eV and the lowest empty d level lies 1.44 eV above the bottom. The shifts are those of like states in self-consistent r²SCAN+U, at the edges' k-points and others near them in energy. That run has a U of 4 eV, starts from the collinear filling of the d orbitals, and tries no other."], "on_the_method": {"caveats": ["The gap's numerical error is about ±0.07 eV, mostly from the k-mesh."], "uncertainty_of_the_calculation": {"band gap": "0.07 eV"}}}, "run_times": {"this_calculation": ["Our DFT code, r²SCAN single point with band energies (8 atoms, 245 k-points, bands at 6 k-points, spin-polarised): 15 s on 4 vCPUs (AMD EPYC)."]}}